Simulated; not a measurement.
{"fragment": "Ir(hfac)(CO)2", "formula": "IrC7HO4F6", "abbreviations": {"hfac": "hexafluoroacetylacetonate, C5HO2F6"}, "face": "Ir(211)", "about": "Part of a network of reactions for the thermal atomic layer deposition of Ir on itself. The slab was cut from the crystal at rev-vdW-DF2's lattice (a = 3.859 Å), and is 8.5 Å thick, with its lowest 50% of atoms held. It has (111) terraces three atoms wide, between (100) steps. In rev-vdW-DF2's tests of this slab with Cl, CO and an adatom, a finer k-mesh than the energies' moved an energy of adsorption by up to 0.008 eV (0.4%), a wider cell (where the site was the same) by 0.009 eV (0.5%), and more held layers by 0.02 eV (1.2%), where the percentages are of those energies' mean size.", "method": "Plane-wave PAW DFT. rev-vdW-DF2 made the structures and vibrations, from starts that learned potentials proposed, and r²SCAN+rVV10, optB88-vdW and RPBE are single points on those structures. optB88-vdW is close kin to rev-vdW-DF2, so their agreement shows little, and RPBE has no dispersion, so it binds large fragments too weakly. A star marks what is adsorbed. Each fragment is alone in its cell on a clean face, where a film that grows is crowded and rough. Energies are electronic, with no zero-point energy unless they say so. The slab is Ir120, with its lowest 60 atoms held, in a cell of 1.82 nm² by 25 Å, with a dipole correction. Its k-mesh is 2×2 shifted for structures and 2×2 shifted for energies, which are extrapolated from a Gaussian smearing of 0.2 eV. Each energy had a search for lower electronic states. rev-vdW-DF2's also tested for a magnet, and the other methods have spin only where it found one. Free molecules and solids were relaxed in rev-vdW-DF2 too, in cells and meshes of their own, and each method has one cutoff for them and the slab. Atoms count as bonded within 1.22 times the sum of their covalent radii plus 0.1 Å, and hollows of different stacking aren't told apart. Wavenumbers are with the slab held still, so by the reduced mass the stretch of a bond to one of its atoms is too low, by up to about half where that atom is much the lighter.", "search": "The learned potential PET-MAD relaxed 112 starts, which were made by bringing the free molecule down onto the face, and as that could put its centre on the slab, 72 more that were docked. It then tried 96 changes to the lowest. Another learned potential relaxed 144 more starts. DFT relaxed 4 of the proposed structures.", "known_errors": ["Against 9 binding energies of H, O and small molecules on Ru, Rh and Ir, derived from measurements, the mean absolute error was 0.33 eV (29% of the mean size) in rev-vdW-DF2, 0.49 (43%) in r²SCAN+rVV10, 0.33 (29%) in optB88-vdW and 0.29 (25%) in RPBE. In rev-vdW-DF2, all of them were too strong. RPBE's error is mostly that of NH₃ and two alkanes, which it binds too weakly or not at all. In rev-vdW-DF2, 7 differences between them of over 0.2 eV (0.61 on average) were 25% off, and 100% had the right sign. So rev-vdW-DF2 missed our pass mark (0.2 eV and 25%, with differences under 50% off and 85% right in sign). Trends between faces are barely tested. No measured case had a halogen, a precursor or a large ligand, or was on Mo or a compound.", "In all 26 whole reactions that were checked against tabulated enthalpies (of metal halides, carbonyls and RuO₄), all four methods put the way from the gaseous precursor to the film too far uphill, by a mean 1.6 to 1.9 eV a molecule (47% to 57% of the mean size). Their spread doesn't show this error, and how it's shared among the steps is unknown.", "A random 75 early fragments were searched again, about three times as hard and from another seed. In rev-vdW-DF2 that found a state over 0.1 eV lower (3% of a mean formation energy) in 6 of them, by at most 0.8 eV. The larger ones among them had had about 50 to 65 starts on PET-MAD, where later ones have 112."], "first_starts_that_became_something_else_on_PET-MAD": {"Ir(hfac)* + 2 CO*": 7, "Ir(hfac)(CO)* + CO*": 3, "Ir(CO)2* + hfac*": 1}, "adsorption_energy_eV": {"reaction": "Ir(hfac)(CO)2(g) → Ir(hfac)(CO)2*", "rev-vdW-DF2": -4.2, "r²SCAN+rVV10": -5.01, "optB88-vdW": -4.12, "RPBE": -1.64, "range": "3.37 eV, 90% of their mean size (0.89 eV without RPBE)", "signs": "agree"}, "formation_energy_eV": {"reaction": "Ir(solid) + 7 CH4(g) + 4 H2O(g) + 6 HF(g) → Ir(hfac)(CO)2* + 20.5 H2(g)", "rev-vdW-DF2": 9.96, "r²SCAN+rVV10": 10.51, "optB88-vdW": 9.48, "RPBE": 13.94, "range": "4.46 eV, 41% of their mean size (1.03 eV without RPBE)", "signs": "agree"}, "desorption": {"about": "Whole, by detailed balance with an ideal gas, assuming that every collision sticks with no barrier, on 15 sites a nm². It may react sooner. The adsorbate's atoms vibrate harmonically on a rigid slab, with imaginary modes and those under 50 cm⁻¹ raised to that, which understates the entropy of what is loosely bound.", "°C": [200, 300, 400], "rev-vdW-DF2_zero_point_change_on_adsorbing_eV": -0.12, "free_energy_of_adsorption_at_10_Pa_eV": {"rev-vdW-DF2": [-2.83, -2.53, -2.24], "r²SCAN+rVV10": [-3.63, -3.34, -3.05], "optB88-vdW": [-2.75, -2.45, -2.16], "RPBE": [-0.27, 0.03, 0.32]}, "log10_rate_constant_per_s": {"rev-vdW-DF2": [-26.5, -18.7, -13.3], "r²SCAN+rVV10": [-35.1, -25.8, -19.3], "optB88-vdW": [-25.7, -18.0, -12.7], "RPBE": [0.7, 3.8, 5.9], "range": [35.8, 29.6, 25.2], "range_without_RPBE": [9.4, 7.8, 6.6]}}, "in_rev-vdW-DF2": {"bonded": "Ir to 5 Ir; C to 1 Ir (×4); O to 1 Ir", "bonds_to_the_slab_Å": {"Ir1–Ir(s)": [2.71, 2.73, 2.75, 2.76, 2.78], "C2–Ir(s)": [2.02], "C4–Ir(s)": [2.0], "O6–Ir(s)": [1.99], "C7–Ir(s)": [2.2], "C8–Ir(s)": [2.21]}, "own_bonds_Å": {"Ir1–C2": 2.04, "C2–O3": 1.18, "Ir1–C4": 2.09, "C4–O5": 1.18, "O6–C7": 1.35, "C7–C8": 1.46, "C8–C10": 1.44, "Ir1–O11": 2.23, "C10–O11": 1.25, "C10–C12": 1.56, "C12–F13": 1.35, "C12–F14": 1.35, "C12–F15": 1.34, "C7–C16": 1.54, "C16–F17": 1.35, "C16–F18": 1.36, "C16–F19": 1.35}, "bader_charge_e": -0.89, "bader_charges_e": {"Ir1": 0.39, "C2": 0.81, "O3": -1.05, "C4": 0.82, "O5": -1.04, "O6": -0.94, "C7": 0.56, "C8": -0.1, "C10": 0.89, "O11": -1.08, "C12": 1.76, "F13": -0.64, "F14": -0.63, "F15": -0.61, "C16": 1.77, "F17": -0.64, "F18": -0.61, "F19": -0.64}, "work_function_eV": {"clean": 5.53, "with_it": 5.92}, "d_band_centre_of_the_bonded_atoms_when_clean_eV": -2.06, "largest_move_of_a_slab_atom_Å": 0.13, "wavenumbers_cm-1": "31 43 50 55 60 61 62 71 84 89 109 125 133 158 200 202 206 224 237 249 284 301 315 349 374 375 381 400 407 415 419 464 492 519 539 565 623 669 683 713 774 827 890 987 1057 1074 1087 1117 1123 1172 1210 1248 1411 1492 1792 1823 3088", "poses_and_their_eV_above_it_on_the_structures_mesh": [["Ir to 5 Ir; C to 1 Ir (×4); O to 1 Ir", 0.0], ["Ir to 5 Ir; C to 1 Ir (×4); O to 1 Ir", 0.6]], "structure_Å": "Ir1 0.00 0.00 0.93; C2 -0.67 -1.77 1.69; O3 -0.34 -2.38 2.65; C4 -1.58 0.96 1.89; O5 -1.77 1.31 3.00; O6 4.61 -0.06 2.00; C7 4.69 1.29 2.01; C8 3.57 2.17 2.28; H9 3.85 3.13 2.71; C10 2.18 1.82 2.48; O11 1.63 0.72 2.26; C12 1.27 2.95 3.05; F13 0.27 3.24 2.18; F14 1.94 4.11 3.28; F15 0.73 2.55 4.21; C16 6.04 1.76 2.60; F17 7.08 1.11 2.05; F18 6.05 1.50 3.93; F19 6.23 3.09 2.45; Ir(s) -0.22 1.34 -1.42; Ir(s) 0.33 -1.37 -1.41; Ir(s) 2.18 0.41 -0.70; Ir(s) -1.89 -1.86 0.09; Ir(s) -2.48 0.89 0.10; Ir(s) 4.59 -0.50 0.06; Ir(s) 4.05 2.22 0.12"}, "doubts": ["Some of these results are doubtful; see the notes after them."], "notes_on_the_results": {"doubts": ["In DFT 1 of its 4 starts didn't stay whole, and the lowest of those became Ir(hfac)(CO)* + CO*, so this minimum may be a high and short-lived one, whose energy is no guide to how strongly the face binds it."]}, "run_times": ["a search for a fragment's poses with the learned potential PET-MAD (139 atoms): 3,022 s on 16 vCPUs (AMD EPYC).", "relaxations with a learned potential, and not DFT (139 atoms): 61 s on one shared H100.", "rev-vdW-DF2 relaxation of a slab, 5 runs (120 to 139 atoms): 117 to 1,031 s each on 16 vCPUs (AMD EPYC, Intel Xeon).", "rev-vdW-DF2 single point on a slab, with a search for lower electronic states, 3 runs (120 to 139 atoms): 74 to 1,906 s each on 16 vCPUs (AMD EPYC, Intel Xeon).", "r²SCAN+rVV10 single point on a slab, with a search for lower electronic states, 2 runs (120 to 139 atoms): 294 to 358 s each on 16 vCPUs (AMD EPYC).", "optB88-vdW single point on a slab, with a search for lower electronic states, 2 runs (120 to 139 atoms): 106 to 129 s each on 16 vCPUs (AMD EPYC).", "RPBE single point on a slab, with a search for lower electronic states, 2 runs (120 to 139 atoms): 81 to 179 s each on 16 vCPUs (AMD EPYC, Intel Xeon).", "rev-vdW-DF2 force constants of an adsorbate by finite differences in the DFT code, 4 runs (139 atoms): 1,241 to 4,012 s each on 16 vCPUs (AMD EPYC, Intel Xeon)."]}